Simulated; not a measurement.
{"formula": "CsPr(SO4)2", "space_group": "Pnna", "property": "electric field gradients and quadrupole couplings", "method": {"name": "r²SCAN", "program": "our DFT code", "known_error": "In our tests on 74 crystals, 83 quadrupole couplings of various elements lay typically 10% from the measured ones, and within 25% four times in five, though small ones can be far off."}, "notes": ["The gradients are for atoms at rest. Vzz is the tensor's principal value of largest size. A coupling is the size of eQVzz/h, for the isotope's tabulated quadrupole moment Q (Stone, IAEA, INDC(NDS)-0833, 2021). A site's number counts its element's sites in the structure's order.", "Any hyperfine field from the 4f moments of Pr is left out.", "The remaining notes are on the crystal's structure and ground state.", "Pr is calculated as trivalent, with its 4f electrons held in the core, so their moment and levels are left out. Its PAW file is pslibrary's, regenerated with an added f projector that was set by agreement with VASP.", "Pr's filled 4f level can really lie above the anions' bands, and narrow the gap greatly.", "The gap in r²SCAN is usually too narrow, unless a real 4f level lies inside it."], "values": {"sites": {"Cs": {"Vzz_1e21_V_per_m2": 2.75, "asymmetry": 0.48, "isotope": "133Cs", "quadrupole_coupling_size_MHz": 0.228, "highest_NQR_line_MHz": 0.048}, "Pr": {"Vzz_1e21_V_per_m2": null}, "S": {"Vzz_1e21_V_per_m2": 0.54, "asymmetry": 0.17, "isotope": "33S", "quadrupole_coupling_size_MHz": 0.906, "highest_NQR_line_MHz": 0.455}, "O1": {"Vzz_1e21_V_per_m2": 13.2, "asymmetry": 0.18, "Vzz_axis": "towards a neighbouring S", "isotope": "17O", "quadrupole_coupling_size_MHz": 8.19, "highest_NQR_line_MHz": 2.44}, "O2": {"Vzz_1e21_V_per_m2": 12.9, "asymmetry": 0.2, "Vzz_axis": "towards a neighbouring S", "isotope": "17O", "quadrupole_coupling_size_MHz": 7.98, "highest_NQR_line_MHz": 2.37}, "O3": {"Vzz_1e21_V_per_m2": 13.4, "asymmetry": 0.13, "Vzz_axis": "towards a neighbouring S", "isotope": "17O", "quadrupole_coupling_size_MHz": 8.3, "highest_NQR_line_MHz": 2.48}, "O4": {"Vzz_1e21_V_per_m2": 13.0, "asymmetry": 0.14, "Vzz_axis": "towards a neighbouring S", "isotope": "17O", "quadrupole_coupling_size_MHz": 8.07, "highest_NQR_line_MHz": 2.41}}}, "structure": {"cell": {"a": 9.636, "b": 14.142, "c": 5.493}, "sites": [["Cs", "4d", 0.0771, 0.25, 0.25], ["Pr", "4c", 0.25, 0, 0.6768], ["S", "8e", 0.0856, 0.5851, 0.2629], ["O", "8e", 0.0619, 0.1138, 0.776], ["O", "8e", 0.0956, 0.0166, 0.3033], ["O", "8e", 0.1523, 0.6025, 0.5008], ["O", "8e", 0.1576, 0.6387, 0.0672]], "relaxed_in": "r²SCAN", "starting_structure": "a measured one from the Crystallography Open Database"}, "ground_state": {"method": "r²SCAN", "program": "our DFT code", "energy_above_hull_meV_per_atom": 0, "magnetic_order_without_4f_moments": "none"}, "notes_on_the_results": {"notes": ["In 10²¹ V/m², Vzz comes out as +7.78 (asymmetry 0.14) at Pr. That isn't given as a value, since the 4f electrons are frozen as a round shell, which leaves out their own gradient.", "By Löwdin's projections, O1's p orbital along the axis of Vzz holds 1.44 electrons, and the two across it 1.77 each on average; O3's p orbital along the axis of Vzz holds 1.44 electrons, and the two across it 1.77 each on average; O4's p orbital along the axis of Vzz holds 1.44 electrons, and the two across it 1.76 each on average. These counts move charge from anions to cations, so they compare only between sites with like neighbours, and to about 0.03 electron. In our tests such counts followed large changes of a gradient, but not always those of about 10%."]}, "run_times": {"this_property": ["Our DFT code, r²SCAN single point with electric field gradients (48 atoms, 60 k-points): 25 s on 16 vCPUs (AMD EPYC).", "Our DFT code, r²SCAN single point (48 atoms, 60 k-points): 35 s on 16 vCPUs (AMD EPYC).", "Together these used 16 vCPU-minutes."]}}